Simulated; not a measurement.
{"material": "V(110) on TeO₂(101) (paratellurite structure)", "family": "metal films on ceramics with which they would react", "design": {"metal": "V(110)", "substrate": "TeO2(101)"}, "interface": "V(110) on TeO₂(101) (paratellurite structure)", "metal_structure": "bcc", "model": "A clean film on a clean face, at 0 K. It is strained to a common cell with at least six of its atoms to a layer, and never to a smaller one or a multiple of that, even where the two lattices match, so it usually meets the face at many different sites. The work of adhesion is the work to part them, or twice the metal's surface energy if that is less. The contact angle follows from it by the Young–Dupré equation.", "method": "r²SCAN+rVV10 with PAW at 450 eV, in the DFT code. The learned potential PET-MAD searched for the face's reconstruction and the film's placing, and DFT relaxed the lowest that it found, with the ceramic's lower half held and the film's outer layers rigid. There is no dipole correction. Each material's crystal and surface energy, and an insulator's band edges, were calculated once beforehand, and aren't among this design's timed runs.", "check_against_measurements": {"summary": "This method failed its check. On 45 pairs that would react, changes in the work of adhesion were 1.3 J/m² from those of liquid drops, mostly read at second hand, where 0.45 was allowed and predicting none gives 0.94. Under half of the large changes had the right sign. The drops' works were divided by 0.78, for temperature. A real drop lies on the products of its reaction, while this film lies on the unreacted crystal. The angle was not scored, and the height and any barrier are unchecked.", "properties": {}}, "caution": "Some of these results are doubtful; see the notes after them.", "work_of_adhesion_J_per_m2": 4.62, "work_to_part_J_per_m2": 4.62, "work_to_part_before_sides_relax_J_per_m2": 12.33, "work_to_part_by_PET_MAD_J_per_m2": 4.49, "contact_angle_degrees": 55, "metal_surface_energy_J_per_m2": 2.92, "ceramic_surface_energy_mean_of_both_faces_J_per_m2": 0.53, "first_layer_above_highest_ceramic_atom_angstrom": 0.95, "first_layer_to_nearest_ceramic_atom": {"V–Te": {"least_angstrom": 2.57, "mean_angstrom": 3.48}, "V–O": {"least_angstrom": 1.81, "mean_angstrom": 2.15}}, "in_the_top_angstrom_of_a_cell_of_the_bare_face": "3 O and 2 Te", "area_angstrom2": 43.1, "film_principal_strains": [0.0471, -0.0603], "angle_as_laid_between_film_shortest_in_plane_bond_and_face_shortest_repeat_degrees": 32.1, "k_mesh": [5, 3, 1], "electron_barrier_with_HSE06_edges_eV": 1.76, "ceramic_HSE06_gap_on_its_mesh_eV": 4.25, "barrier_range_over_the_middle_atoms_eV": 1.88, "barrier_definition": "The bulk's HSE06 conduction edge, lined up on the electrostatic potential at the slab's middle atoms, less the slab's r²SCAN+rVV10 Fermi level. The range is the span of those atoms' line-ups. That span is between single sites of a thin, relaxed slab, and isn't the mean's error. In 173 test designs the innermost atoms alone moved the mean by at most about 0.25 eV.", "bulk_HSE06_and_r2SCAN_edges_seconds_on_16_CPUs": 32, "crystals": ["TeO₂ is indexed in P41212, with a = 4.788 Å, c = 7.630 Å, as DFT relaxed it. It started from the Crystallography Open Database's entry 1530871, which PET-MAD relaxed first."], "structure_relaxed_by_PET_MAD": {"cell_angstrom": [[0.0, 4.788, 0.0], [-9.008, 0.0, 0.0], [0.0, 0.0, 31.776]], "elements": ["Te", "O", "O", "O", "Te", "O", "O", "Te", "O", "O", "O", "Te", "Te", "O", "O", "O", "Te", "O", "O", "Te", "O", "O", "O", "Te", "Te", "O", "O", "O", "Te", "O", "O", "Te", "O", "O", "O", "Te", "V", "V", "V", "V", "V", "V", "V", "V", "V", "V", "V", "V", "V", "V", "V", "V", "V", "V", "V", "V", "V", "V", "V", "V", "V", "V", "V", "V"], "positions_angstrom": [[-6.805, 0.039, 5.586], [-8.862, 4.063, 5.708], [-5.053, 0.873, 5.5], [-2.329, 0.701, 5.995], [-3.59, 2.063, 6.303], [-7.541, 1.398, 6.652], [-6.134, 3.712, 7.036], [-0.887, 4.584, 7.188], [-2.133, 3.184, 7.422], [-8.699, 3.139, 8.345], [-4.24, 1.671, 8.042], [-6.954, 2.504, 8.329], [-3.885, 0.102, 9.475], [-6.538, 4.107, 9.624], [-2.103, 0.656, 9.65], [-8.51, 1.106, 10.205], [-0.969, 2.279, 10.493], [-4.771, 1.241, 10.691], [-3.416, 3.617, 11.106], [-7.153, 4.659, 11.341], [-8.664, 3.552, 11.668], [-6.111, 3.055, 12.157], [-1.601, 1.732, 12.215], [-4.317, 2.512, 12.362], [-1.234, -0.033, 13.421], [-3.972, 4.155, 13.607], [-8.55, 0.878, 13.762], [-5.028, 1.512, 15.114], [-8.184, 2.314, 15.099], [-2.22, 0.908, 14.831], [-0.741, 3.442, 14.906], [-3.944, 4.871, 15.385], [-5.644, 3.415, 18.868], [-4.074, 1.1, 18.727], [-7.421, 0.878, 18.765], [-1.441, 2.322, 17.754], [-4.902, 4.777, 19.896], [-3.711, 2.659, 19.818], [-2.383, 5.478, 19.772], [-7.52, 4.135, 19.88], [-6.356, 1.987, 19.815], [-10.075, 3.509, 19.984], [-8.918, 6.173, 19.859], [-4.328, 6.16, 21.987], [-3.054, 4.096, 21.96], [-1.773, 2.047, 21.956], [-6.891, 5.432, 21.995], [-5.62, 3.387, 22.077], [-9.462, 4.798, 22.027], [-8.174, 2.728, 21.991], [-4.973, 4.775, 24.172], [-3.686, 2.723, 24.172], [-2.399, 5.459, 24.172], [-7.546, 4.091, 24.172], [-6.26, 2.039, 24.172], [-10.12, 3.407, 24.172], [-8.833, 6.143, 24.172], [-4.33, 6.143, 26.276], [-3.043, 4.091, 26.276], [-1.756, 2.039, 26.276], [-6.903, 5.459, 26.276], [-5.616, 3.407, 26.276], [-9.477, 4.775, 26.276], [-8.19, 2.723, 26.276]]}, "structure_relaxed_by_DFT": {"cell_angstrom": [[0.0, 4.788, 0.0], [-9.008, 0.0, 0.0], [0.0, 0.0, 31.776]], "elements": ["Te", "O", "O", "O", "Te", "O", "O", "Te", "O", "O", "O", "Te", "Te", "O", "O", "O", "Te", "O", "O", "Te", "O", "O", "O", "Te", "Te", "O", "O", "O", "Te", "O", "O", "Te", "O", "O", "O", "Te", "V", "V", "V", "V", "V", "V", "V", "V", "V", "V", "V", "V", "V", "V", "V", "V", "V", "V", "V", "V", "V", "V", "V", "V", "V", "V", "V", "V"], "positions_angstrom": [[-6.805, 0.039, 5.586], [-8.862, 4.063, 5.708], [-5.053, 0.873, 5.5], [-2.329, 0.701, 5.995], [-3.59, 2.063, 6.303], [-7.541, 1.398, 6.652], [-6.134, 3.712, 7.036], [-0.887, 4.584, 7.188], [-2.133, 3.184, 7.422], [-8.699, 3.139, 8.345], [-4.24, 1.671, 8.042], [-6.954, 2.504, 8.329], [-3.885, 0.102, 9.475], [-6.538, 4.107, 9.624], [-2.103, 0.656, 9.65], [-8.51, 1.106, 10.205], [-0.969, 2.279, 10.493], [-4.771, 1.241, 10.691], [-3.427, 3.618, 11.094], [-7.152, 4.651, 11.335], [-8.676, 3.57, 11.666], [-6.128, 3.03, 12.104], [-1.605, 1.72, 12.197], [-4.338, 2.522, 12.337], [-1.226, -0.032, 13.389], [-4.101, 4.19, 13.581], [-8.573, 0.916, 13.685], [-4.982, 1.54, 15.162], [-8.147, 2.299, 15.047], [-2.226, 0.867, 14.803], [-0.683, 3.441, 14.83], [-3.949, 4.858, 15.348], [-5.694, 3.374, 18.881], [-4.075, 1.062, 18.711], [-7.457, 0.835, 18.702], [-1.49, 2.407, 17.759], [-4.937, 4.748, 19.859], [-3.703, 2.631, 19.801], [-2.386, 5.479, 19.746], [-7.553, 4.094, 19.845], [-6.369, 1.901, 19.77], [-10.081, 3.552, 20.018], [-8.916, 6.162, 19.806], [-4.332, 6.149, 21.977], [-3.069, 4.079, 21.949], [-1.756, 2.056, 21.964], [-6.898, 5.405, 21.992], [-5.616, 3.375, 22.045], [-9.487, 4.79, 22.018], [-8.168, 2.721, 21.969], [-4.976, 4.761, 24.11], [-3.689, 2.709, 24.11], [-2.402, 5.445, 24.11], [-7.55, 4.077, 24.11], [-6.263, 2.025, 24.11], [-10.123, 3.393, 24.11], [-8.837, 6.129, 24.11], [-4.333, 6.129, 26.214], [-3.046, 4.077, 26.214], [-1.759, 2.025, 26.214], [-6.906, 5.445, 26.214], [-5.62, 3.393, 26.214], [-9.48, 4.761, 26.214], [-8.193, 2.709, 26.214]]}, "notes_on_the_results": {"warnings": ["This interface has reacted: the film has pulled 3 O and 1 Te out of place, breaking each one's shortest bond to the ceramic. So these works are not those of an intact interface.", "The ceramic's highest atom, from which the height is taken, is one O that stands 2.56 Å higher than the top of the bare face. It needn't have risen alone.", "Relaxed from where they part, the two sides would give 5.96 J/m². The work to part is less, since a side lies lower when it's relaxed as it was first made.", "The ceramic itself would cleave for less than the work of adhesion, at 1.06 J/m².", "In every placing that PET-MAD tried, some atom left its layer, so this interface is not abrupt.", "By PET-MAD's energies of known phases, these two would react, by 1.14 eV an atom. This is their contact before any new phase has grown."]}, "run_times": ["search of a film's placings with PET-MAD (64 atoms): 94 s on 16 vCPUs (AMD EPYC).", "r²SCAN+rVV10 relaxation of a slab, 8 runs (28 to 64 atoms): 52 to 432 s each on 16 vCPUs (AMD EPYC, Intel Xeon).", "r²SCAN+rVV10 levels of a slab (64 atoms): 33 s on 16 vCPUs (AMD EPYC)."]}